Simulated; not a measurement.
{"step": "CH3CH(CH3)NCCH2* → CH3C(CH3)NCCH2* + H*", "face": "CoSi₂(111)", "about": "Part of a network of reactions for the thermal atomic layer deposition of CoSi2 on itself. The slab was cut from the crystal at rev-vdW-DF2's lattice (a = 5.349 Å), and is 10.7 Å thick, with its lowest 50% of atoms held and Si outermost. In rev-vdW-DF2 it had the lowest surface energy of 18 endings of 9 low-index faces that aren't polar, each in its smallest cell, at chemical potentials midway between those of the film's equilibria with its two neighbouring solids. In rev-vdW-DF2's tests of this slab with Cl, CO and an adatom, a finer k-mesh than the energies' moved an energy of adsorption by up to 0.02 eV (1.6%), a wider cell (where the site was the same) by 0.01 eV (1.2%), and more held layers by 0.09 eV (7.5%), where the percentages are of those energies' mean size.", "method": "Plane-wave PAW DFT in our DFT code. rev-vdW-DF2 made the structures and vibrations, from starts that learned potentials proposed, and r²SCAN+rVV10, optB88-vdW and RPBE are single points on those structures. optB88-vdW is close kin to rev-vdW-DF2, so their agreement shows little, and RPBE has no dispersion, so it binds large fragments too weakly. A star marks what is adsorbed. Each fragment is alone in its cell on a clean face, where a film that grows is crowded and rough. Energies are electronic, with no zero-point energy unless they say so. The slab is Co36Si72, with its lowest 54 atoms held, in a cell of 1.12 nm² by 30 Å, with a dipole correction. Its k-mesh is 2×2 shifted for structures and 3×3 shifted for energies, which are extrapolated from a Gaussian smearing of 0.2 eV. Each energy had a search for lower electronic states. rev-vdW-DF2's also tested for a magnet, and the other methods have spin only where it found one. Wavenumbers are with the slab held still, so by the reduced mass the stretch of a bond to one of its atoms is too low, by up to about half where that atom is much the lighter. Reactants and products are each at their lowest found, and apart, from runs that aren't among those timed here. Free molecules and solids were relaxed in rev-vdW-DF2 too, in cells and meshes of their own, and each method has one cutoff for them and the slab. Atoms count as bonded within 1.22 times the sum of their covalent radii plus 0.1 Å, and hollows of different stacking aren't told apart.", "search": "The learned potential PET-MAD began 18 scans and 40 guesses with the bonds half made, and refined the lowest, which it also tried at 24 other places. Another learned potential climbed from 32 copies of the lowest tops. DFT tried 3 of the lowest paths, and a lower one may exist. Moves between sites and conformers are taken to be faster than the step. One calculator jumped between all these structures, which is the likely cause of any warning on its trajectory's energy.", "known_errors": ["Against 15 barriers of small molecules on Ru, Rh, Ir and NiAl, derived from measurements (three are those of functionals that match molecular beams, one of them RPBE), the mean absolute error was 0.41 eV (46% of the mean size) in rev-vdW-DF2, 0.50 (55%) in r²SCAN+rVV10, 0.35 (39%) in optB88-vdW and 0.16 (18%) in RPBE. On average rev-vdW-DF2 put the 7 from the gas 0.56 eV (77%) too low, the 5 splittings on the surface 0.29 eV (31%) too low and the 3 recombinations 0.28 eV (22%) too high. In rev-vdW-DF2, 29 differences between them of over 0.2 eV (0.87 on average) were 58% off, and 86% had the right sign. So rev-vdW-DF2 missed our pass mark (0.2 eV and 25%, with differences under 50% off and 85% right in sign). RPBE met it. Trends between faces are barely tested. No measured case had a halogen, a precursor or a large ligand, or was on Mo or a silicide.", "A random 162 steps were searched again on PET-MAD alone, about three times as hard and from another seed. In rev-vdW-DF2 its top was over 0.1 eV lower (about 14% of a typical barrier) in 24, and that much higher in 11. Only 10 of the lower ones were converged saddles that lead to the products, and those were at most 0.5 eV lower.", "As a test of the program alone, VASP made r²SCAN+rVV10 single points on the same structures for 1099 steps of smaller fragments without spin. Its barriers differed from our DFT code's by a mean 0.004 eV (0.6% of their mean size), and by at most 0.03."], "outcome": "The top is a saddle that was converged on DFT's forces, with a negative curvature along its mode. DFT relaxations from its two sides gave the structures before and after it. Those could stop at 0.05 eV/Å, so either may be a shelf and no true minimum.", "top_above_the_reactants_eV": {"rev-vdW-DF2": 1.16, "r²SCAN+rVV10": 1.28, "optB88-vdW": 1.21, "RPBE": 1.37, "range": "0.21 eV, 17% of their mean size (0.12 eV without RPBE)"}, "top_above_the_free_molecule_eV": {"rev-vdW-DF2": -1.29, "r²SCAN+rVV10": -1.56, "optB88-vdW": -1.19, "RPBE": 0.19, "range": "1.75 eV, 165% of their mean size (0.37 eV without RPBE)", "signs": "differ, but only by RPBE's"}, "reaction_energy_eV": {"rev-vdW-DF2": 0.58, "r²SCAN+rVV10": 0.55, "optB88-vdW": 0.66, "RPBE": 0.67, "range": "0.12 eV, 20% of their mean size (0.11 eV without RPBE)", "signs": "agree"}, "rates": {"about": "By transition-state theory, at kT/h over the highest in free energy of the top and the two sides, with no tunnelling, diffusion or count of equivalent paths. Where two fragments meet, a constant is per site, and is to be multiplied by both coverages. The adsorbate's atoms vibrate harmonically on a rigid slab, with imaginary modes and those under 50 cm⁻¹ raised to that, which understates the entropy of what is loosely bound.", "°C": [200, 300, 400], "forward": {"rev-vdW-DF2_zero_point_change_to_the_top_eV": -0.18, "rev-vdW-DF2_prefactor_over_the_top_at_300_°C_per_s": "3.1e+12", "log10_rate_constant_per_s": {"rev-vdW-DF2": [2.0, 3.9, 5.3], "r²SCAN+rVV10": [0.8, 2.9, 4.4], "optB88-vdW": [1.5, 3.5, 4.9], "RPBE": [-0.2, 2.0, 3.7], "range": [2.2, 1.9, 1.6], "range_without_RPBE": [1.2, 1.0, 0.9]}}, "backward": {"rev-vdW-DF2_zero_point_change_to_the_top_eV": -0.02, "rev-vdW-DF2_prefactor_over_the_top_at_300_°C_per_s": "1.1e+12", "log10_rate_constant_per_s": {"rev-vdW-DF2": [6.1, 7.1, 7.9], "r²SCAN+rVV10": [4.5, 5.8, 6.8], "optB88-vdW": [6.4, 7.4, 8.1], "RPBE": [4.8, 6.1, 7.0], "range": [1.9, 1.6, 1.3], "range_without_RPBE": [1.9, 1.6, 1.3]}}, "from_the_gas": {"about": "Of an ideal gas that is trapped at every collision, and then either leaves or takes this step, on 15 sites a nm².", "collisions_per_site_and_s_at_10_Pa": [8900.0, 8000.0, 7400.0], "log10_chance_per_collision": {"rev-vdW-DF2": [0.0, 0.0, 0.0], "r²SCAN+rVV10": [0.0, 0.0, 0.0], "optB88-vdW": [0.0, 0.0, 0.0], "RPBE": [-7.8, -7.6, -7.3], "range": [7.8, 7.6, 7.3], "range_without_RPBE": [0.0, 0.0, 0.0]}}}, "in_rev-vdW-DF2": {"apart": {"CH3CH(CH3)NCCH2*": "C to 1 Si; C to 1 Co and 2 Si; N to 1 Si", "CH3C(CH3)NCCH2*": "C to 1 Co and 1 Si (×2); N to 1 Si", "H*": "H to 1 Co and 1 Si"}, "along_the_path": {"before": {"eV_against_the_top_on_the_structures_mesh": -0.57, "parting_C6–H7_Å": 1.11, "bonded": "C to 1 Co and 1 Si (×2); N to 1 Si"}, "top": {"eV_against_the_top_on_the_structures_mesh": 0.0, "parting_C6–H7_Å": 1.64, "bonded": "C to 1 Co and 1 Si (×2); N to 1 Si; H to 1 Si"}, "after": {"eV_against_the_top_on_the_structures_mesh": -0.25, "parting_C6–H7_Å": 2.83, "bonded": "C to 1 Co and 1 Si (×2); N to 1 Si; H to 1 Si"}}, "at_the_top": {"bonds_to_the_slab_Å": {"C1–Co(s)": [2.15], "C1–Si(s)": [2.23], "C4–Si(s)": [1.91], "C4–Co(s)": [1.97], "N5–Si(s)": [1.91], "H7–Si(s)": [1.61]}, "own_bonds_Å": {"C1–C4": 1.45, "C4–N5": 1.45, "N5–C6": 1.34, "C6–C8": 1.5, "C6–C12": 1.5}, "bader_charge_e": -1.71, "bader_charges_e": {"C1": -0.32, "C4": -0.42, "N5": -1.35, "C6": 0.51, "C8": 0.03, "C12": 0.03}, "work_function_eV": {"clean": 5.15, "with_it": 4.04}, "d_band_centre_of_the_bonded_atoms_when_clean_eV": -1.26, "largest_move_of_a_slab_atom_Å": 0.23, "wavenumbers_cm-1": "618i 93 125 135 168 175 208 225 265 284 356 418 495 524 604 669 746 791 837 907 921 947 978 1019 1059 1110 1174 1241 1317 1343 1355 1386 1408 1415 1423 1436 1525 2924 2927 2939 2984 3002 3029 3030 3039", "structure_Å": "C1 0.00 0.00 1.49; H2 0.66 0.61 2.13; H3 -0.02 -1.07 1.74; C4 -1.31 0.57 1.21; N5 -1.47 1.95 1.62; C6 -2.43 2.35 2.47; H7 -3.73 2.70 1.53; C8 -2.27 3.74 3.02; H9 -3.23 4.13 3.40; H10 -1.89 4.43 2.25; H11 -1.55 3.71 3.85; C12 -3.14 1.34 3.32; H13 -2.45 0.95 4.08; H14 -3.50 0.49 2.72; H15 -3.99 1.80 3.82; Co(s) -0.42 0.57 -0.55; Si(s) 1.49 -0.55 -0.08; Si(s) -2.50 -0.47 0.14; Si(s) -0.65 2.84 0.14; Si(s) -4.26 2.79 0.01"}}, "notes": ["No barrier was sought between the gas and its adsorbed state."], "run_times": ["a search for a fragment's poses with the learned potential PET-MAD (123 atoms): 1,826 s on 16 vCPUs (Intel Xeon).", "a search for a step's saddles with the learned potential PET-MAD (123 atoms): 1,295 s on 16 vCPUs (AMD EPYC).", "rev-vdW-DF2 search for a saddle and its ends in our DFT code, with the learned potential PET-MAD choosing the steps, 2 runs (123 atoms): 402 to 2,022 s each on 16 vCPUs (AMD EPYC, Intel Xeon).", "rev-vdW-DF2 relaxation of a slab in our DFT code (108 atoms): 32 s on 16 vCPUs (AMD EPYC).", "rev-vdW-DF2 single point on a slab in our DFT code, with a search for lower electronic states, 3 runs (108 to 123 atoms): 27 to 773 s each on 16 vCPUs (AMD EPYC, Intel Xeon).", "r²SCAN+rVV10 single point on a slab in our DFT code, with a search for lower electronic states, 2 runs (108 to 123 atoms): 159 to 193 s each on 16 vCPUs (AMD EPYC).", "optB88-vdW single point on a slab in our DFT code, with a search for lower electronic states, 2 runs (108 to 123 atoms): 43 to 72 s each on 16 vCPUs (AMD EPYC).", "RPBE single point on a slab in our DFT code, with a search for lower electronic states, 2 runs (108 to 123 atoms): 38 to 196 s each on 16 vCPUs (AMD EPYC, Intel Xeon).", "searches for saddles and their ends with a learned potential, and not DFT (123 atoms): 12 s on one shared H100.", "rev-vdW-DF2 force constants of an adsorbate by finite differences in our DFT code, 3 runs (123 atoms): 556 to 1,981 s each on 16 vCPUs (AMD EPYC, Intel Xeon)."]}